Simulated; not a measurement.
{"formula": "Tb2O3", "space_group": "Ia-3", "property": "lattice thermal conductivity", "of": {"temperature_K": 600}, "method": {"name": "the phonons' Boltzmann equation with three-phonon, four-phonon and isotope scattering, and wave-like tunnelling between branches, on forces from r²SCAN", "program": "Our DFT code, phono3py 4.13 and FourPhonon 1.3, with our own scripts for the force constants", "known_error": "In our test of r²SCAN near 300 K on 44 crystals that are bonded in three dimensions, it lay typically 13% above single crystals' measured values and 50% above polycrystals', and one in ten was off by a factor of 2."}, "notes": ["The conductivity is a mean over directions, for the perfect lattice as it is at 0 K, whether or not that survives to this temperature.", "The force constants were fitted to the forces in 36 randomly displaced supercells, with Born charges found by perturbation theory in our DFT code with r²SCAN.", "The strongest bonds set the cubic forces' share, which says little of a loosely held atom.", "The carriers' medians are weighted by the heat that each mode carries, and that of the free path needn't be the product of the other two. These medians follow whichever modes still carry the heat, so more scattering can raise them.", "Branches are counted from the lowest at each wavevector.", "The phonons' mesh has 125 wavevectors, and a listed mode's share of the heat is that of all its equivalent wavevectors together. The modes nearest Γ also stand for the longer waves that the mesh misses, so their shares, and those of the lowest frequencies, depend on the mesh.", "Tunnelling between branches is in the conductivity, and is left out of the shares of the heat and of the medians.", "The 4f levels of Tb, which scatter phonons and hold heat in a real crystal, are left out.", "An element's sites are numbered in the order in which the structure lists them.", "Wavevectors q are in the reciprocal axes of the conventional cell.", "Our tests of these vibrations against measurement had no crystal with a partly filled 4f shell in the core.", "The remaining notes are on the crystal's structure and ground state.", "Tb is calculated as trivalent, with its 4f electrons held in the core, so their moment and levels are left out. Its PAW file is pslibrary's, regenerated with an added f projector that was set by agreement with VASP.", "Tb's filled 4f level can really lie above the anions' bands, and narrow the gap greatly.", "The gap in r²SCAN is usually too narrow, unless a real 4f level lies inside it."], "caution": "The crystal's structure or ground state is in some doubt; see the notes after the results.", "structure": {"cell": {"a": 10.676}, "sites": [["Tb", "8a", 0, 0, 0], ["Tb", "24d", 0.2822, 0, 0.25], ["O", "48e", 0.0989, 0.141, 0.6294]], "relaxed_in": "r²SCAN", "starting_structure": "a calculated one from the Materials Project"}, "values": {"conductivity_W_per_m_K": 6.1, "isotopically_pure_conductivity_W_per_m_K": 6.1, "conductivity_in_100_nm_grains_W_per_m_K": 3.8, "frequency_below_which_heat_is_carried_in_100_nm_grains_cm-1": {"50%": 58, "90%": 139}, "percent_of_heat_by_the_lowest_three_branches_in_100_nm_grains": 59, "lattice_thermal_diffusivity_mm2_per_s": 2.3, "isochoric_heat_capacity_MJ_per_m3_K": 2.58, "heat_carriers": {"median_free_path_nm": 67, "median_speed_km_per_s": 2.6, "median_lifetime_ps": 22, "percent_of_heat_capacity_that_carries_half_the_heat": 0.55}, "frequency_below_which_heat_is_carried_cm-1": {"50%": 47, "90%": 113}, "percent_of_heat_by_frequency_cm-1": {"0 to 40": 26, "40 to 60": 40, "60 to 80": 11, "80 to 100": 9, "100 to 120": 4, "120 to 140": 4, "140 to 160": 2, "over 160": 4}, "percent_of_heat_by_branch": {"1": 30, "2": 22, "3": 23, "4": 1, "5": 1, "6": 5, "7 to 120": 18}, "modes_that_carry_the_most_heat": [{"branch": 3, "at": "q = (1/5, 1/5, 0)", "equivalent_wavevectors": 12, "frequency_cm-1": 48, "speed_km_per_s": 5.3, "lifetime_ps": 25, "percent_of_heat": 15.4}, {"branch": 1, "at": "q = (1/5, 1/5, 0)", "equivalent_wavevectors": 12, "frequency_cm-1": 23, "speed_km_per_s": 2.5, "lifetime_ps": 95, "percent_of_heat": 13.6}, {"branch": 2, "at": "q = (1/5, 1/5, 0)", "equivalent_wavevectors": 12, "frequency_cm-1": 27, "speed_km_per_s": 3.0, "lifetime_ps": 41, "percent_of_heat": 8.5}, {"branch": 1, "at": "q = (2/5, 1/5, 1/5)", "equivalent_wavevectors": 24, "frequency_cm-1": 41, "speed_km_per_s": 2.6, "lifetime_ps": 27, "percent_of_heat": 6.3}, {"branch": 3, "at": "q = (2/5, 0, 0)", "equivalent_wavevectors": 6, "frequency_cm-1": 65, "speed_km_per_s": 5.0, "lifetime_ps": 21, "percent_of_heat": 4.9}, {"branch": 6, "at": "q = (2/5, 1/5, 1/5)", "equivalent_wavevectors": 24, "frequency_cm-1": 81, "speed_km_per_s": 4.1, "lifetime_ps": 8.3, "percent_of_heat": 4.7}, {"branch": 2, "at": "q = (2/5, 1/5, 1/5)", "equivalent_wavevectors": 24, "frequency_cm-1": 42, "speed_km_per_s": 2.5, "lifetime_ps": 22, "percent_of_heat": 4.7}, {"branch": 1, "at": "q = (2/5, 2/5, 0)", "equivalent_wavevectors": 12, "frequency_cm-1": 44, "speed_km_per_s": 2.3, "lifetime_ps": 28, "percent_of_heat": 2.3}], "heat_capacity_weighted_anharmonic_linewidth_percent_of_frequency": 3.1, "cubic_forces_at_classical_thermal_displacements_percent_of_harmonic": 21, "four_phonon_percent_of_heat_carrying_phonons_scattering": 5, "tunnelling_percent_of_conductivity": 14}, "ground_state": {"method": "r²SCAN", "program": "our DFT code", "energy_above_hull_meV_per_atom": 0, "magnetic_order_without_4f_moments": "none"}, "notes_on_the_results": {"notes": ["The conductivity would be 4% higher without four-phonon scattering, and 1% higher in the relaxation-time approximation.", "Our own correction for the longest sound waves, which phono3py's mesh samples poorly, gives 17% of the conductivity.", "The grains' walls are taken to scatter every phonon. The conductivity in grains includes 0.88 W/(m K) of tunnelling, which was calculated again with the walls' scattering added to the modes' widths.", "Tunnelling isn't calculated again for the mean values without four-phonon scattering and with one isotope of each element, but is held at 0.88 W/(m K).", "By the fitted force constants, the lowest optical mode at Γ is 82 cm⁻¹, with 96% of its kinetic energy on Tb (71% on Tb1 and 25% on Tb2); and the lowest mode of the waves that double the cell, at N, is 54 cm⁻¹, moving the atoms mostly across the wavevector, with 90% of its kinetic energy on Tb (64% on Tb2 and 26% on Tb1) and 10% on O. A mode can be low because its atoms are heavy, so these shares needn't show which atom is held most loosely.", "A separate calculation of its harmonic spectrum, by frozen waves, found no imaginary mode at its own wavevectors.", "The remaining notes are on the crystal's structure and ground state.", "Only estimates put some other structures of this formula higher, so one may still be lower. They rest partly on a stored DFT result in VASP's r²SCAN+rVV10, shifted by a fit to the scale of our DFT code's r²SCAN, and partly on a structure that a learned potential relaxed, and DFT didn't."]}, "run_times": {"this_property": ["Drawing of randomly displaced supercells: 4 s on 4 vCPUs (AMD EPYC).", "Our DFT code, r²SCAN single point, 40 runs: from 12 s (120 atoms, 2 k-points) to 64 s (200 atoms, 4 k-points) on 16 vCPUs, summing to 22 min.", "Our DFT code, r²SCAN DFPT permittivity and Born charges with their ground state (40 atoms, 3×3×3 k-mesh): 94 s on 16 vCPUs (AMD EPYC).", "phono3py and FourPhonon, phonon Boltzmann transport with three-phonon scattering and randomly sampled four-phonon processes, after a fit of force constants to given forces (40 atoms, 125 three-phonon q-points): 3.4 min on 16 vCPUs (AMD EPYC).", "Together these used 7.3 vCPU-hours."]}}